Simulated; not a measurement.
{"film": "Ru", "face": "Ru(10-11)", "precursor": "Ru(PhEt)(chd)", "co_reactants": ["NH3"], "abbreviations": {"PhEt": "ethylbenzene, C8H10", "chd": "1,3-cyclohexadiene, C6H8", "C6H6": "benzene, C6H6"}, "about": "A calculated cycle of thermal atomic layer deposition (ALD), in growth on one face of the film itself, so it says nothing of nucleation on another material. Its values are calculated, and use a measurement only where they say so. The precursor and the process may never have been tried, and volatility wasn't calculated. * marks an adsorbed species, (g) a gas and (s) a solid. Formulas show which atoms are joined, and no multiple bonds.", "caveat": "In rev-vdW-DF2's tests of this slab with Cl, CO and an adatom, a finer k-mesh than the energies' moved an energy of adsorption by up to 0.02 eV (1.0%), a wider cell (where the site was the same) by 0.008 eV (0.4%), and more held layers by 0.09 eV (4.8%), where the percentages are of those energies' mean size.", "series": ["Thermal ALD on Ru(10-11) with NH3, in which the metal's precursor changes", "Thermal ALD on Ru(10-11) from Ru(PhEt)(chd), in which the co-reactant changes", "Thermal ALD from Ru(PhEt)(chd) and NH3, in which the film or its face changes"], "conditions": "Ru(PhEt)(chd) at 10 Pa for 2 s, then NH3 at 100 Pa for 10 s, each followed by 5 s in vacuum.", "method": {"slab": "The slab was cut from the crystal at rev-vdW-DF2's lattice (a = 2.711, c = 4.276 Å), and is 6.5 Å thick, with its lowest 50% of atoms held. In rev-vdW-DF2 its surface energy is 10% above that of the lowest face that was tried, (0001).", "dft": "Plane-wave PAW DFT in our DFT code. Each adsorbed fragment and each step was calculated alone on a slab about 11 to 14 Å wide. Learned potentials proposed poses and paths, and rev-vdW-DF2 gave the structures and the adsorbates' harmonic vibrations. r²SCAN+rVV10, optB88-vdW and RPBE are single points on those. optB88-vdW is close kin to rev-vdW-DF2, so their agreement shows little. RPBE has no dispersion, and can leave a molecule unbound on those structures, which acts as a false barrier to its landing, so its kinetics means little for bulky precursors.", "network": "The steps were listed by rule: the loss of each ligand, the scissions of small fragments, chosen transfers of H and of ligands, and the ways to volatile products. A step outside that list may be faster. A metal complex or silane that any of our cycles doses is taken only in the pose in which it lands, even where a step makes it on the face. Some have a form that is lower by 0.2 to about 2 eV, so such a step can be far too slow. A larger ligand breaks down only by the one or two routes that a rough search with the learned potential PET-MAD found easiest, and takes H in one order. That choice matters: for one Ru precursor, adding other cycles' carbon fragments cut the growth 7 to 600 times, and the precursor's own deposition thousands of times.", "rates": "Harmonic transition-state theory, on the adsorbates' own modes less a saddle's lowest, with those under 50 cm⁻¹ raised to that, and ideal gases with their full entropy. There's no tunnelling, and equivalent paths count once. Diffusion and a molecule's landing in its adsorbed state are assumed to have no barrier. An atom joins or leaves a solid, with no barrier, as a bare adatom. On a flat face a lone one usually lies well above the solid, so the last ligand may leave more easily at a real step or island. A metal atom can also do so with one of the face's O, as at a kink, and in a further run with one halogen. Either can give etching, which may or may not be real. Where DFT's layers of a compound film's own elements, or of Al or Zn, gather into islands, atoms also pass straight between those and the solids, which can speed etching as well as growth, though a step's values are a lone adatom's. Other atoms first have to leave theirs.", "simulation": "Our own mean-field rate equations, with 15 sites a nm² and nothing fitted to measurements, ran from the clean face for up to 100 cycles. Residues can go on building up for thousands, so even a growth that isn't marked as still changing may later fall, or stop. By-products never return, one with a metal, Si or B but no C or H leaves no faster than its vapour pressure in that functional allows (where it isn't also a reactant, and the calculated solids and 100 Pa of O2 can make it up; RPBE's is often many powers of ten above the others', and can give false etching), and the face keeps its structure. In a cycle, residues stay on top and block the face, and a solid that their chemical potentials favour is only noted. The precursor was also run by itself, on the steps that all its cycles on this face share, and once more with its metal's carbides, nitrides, oxides and phosphides free to grow and one atomic layer of the film within reach. Any carbon of its own can also become graphite, with no barrier, in a third such run, and in no other. In those three its own O, and its N except on a nitride, are crowded as its other fragments are. No other solid has a surface of its own, so the model can miss the growth of an oxide that ends a real window. The cycles ended sooner only where they repeated exactly, or were very slow to integrate. Any others are marked as still changing if their deposit varied by over 5% plus 0.005 atoms a nm² in the last 30, unless they swing. A swing's mean can depend on the time steps. Bare foreign adatoms that are under 1e-20 a site name no solid, unless the face also holds islands of them, or bare carbon chains.", "crowding": "A fragment's binding weakens as in DFT's layers of it, or of one with the same two or more atoms other than H, and steeply beyond the densest, which a small cell can make too sharp for a large ligand. Any other, and NH3, is raised by the layer's spreading pressure times its van der Waals footprint, and if it's volatile by at most its binding. Any attraction in DFT's layers is left out, unless single atoms gather into islands. A gas with a calculated vapour pressure counts as volatile above 1e-4 Pa, a sharp switch that can itself start or stop the growth. Only this cycle's own layers lend their curves, so another cycle on this face may crowd the same fragment differently. A molecule that may lie on top of the layer takes almost no room, so one that evaporates slowly can pile up past a layer. A metal complex's saddle is raised as its reactants are, and any other by the mean of its two sides. There are no hydrogen bonds between unlike species, so NH3 and H2O are hindered too much. In 5678 of our rev-vdW-DF2 calculations of a fragment or a saddle in a layer of another, made after this rule was chosen, the mean rise was 0.52 eV, and 0.80 eV by this rule, whose mean error was 0.50 eV (77% of the rises' mean size). 40% of those layers were of O, CO, Cl or F, and 75% on pure metals. A full layer can jam, since a step's products need their whole size in it, which can give a false lack of growth. Growth can be very sensitive to those sizes: making one residue 7% smaller cut one cycle's a hundredfold, and giving fragments that differ only in H their own sizes, in place of one, moved some onsets by over 200 K, in several functionals alike. The model also assumes that H crowds only H, that bare metal atoms crowd only each other, that a co-reactant's own O, N, halogen, Si, B, Al or Zn species crowd only each other (but for O beside a halide or oxide precursor), and that all the rest crowd each other. In DFT's layers those groups do crowd each other. The assumption stands in for a real layer's defects and for reactions on top of it, so the groups' amounts can add up to more than a real face holds. One further run has a single group. Where a layer was calculated in two cells, and its lone fragment binds more strongly in the wider one than in the narrower, that gain is left out, as is any smaller repulsion."}, "checks_against_measurements": ["This model missed our pass mark against published processes (70% of each outcome right, and temperatures within 50 K, better than guessing their median and 75% in order). So did an earlier version, whose cases guided its changes. It ran at its own doses, on flat faces, and is fitted to no case, but wasn't built blind to any. Growth counted, self-limited or not, at any temperature that the paper tried, unless one foreign solid stayed favoured. The figures are rev-vdW-DF2's. Its new cases are too few for a pass. Of 6 processes that grew the metal, it grew it in 3, but all of those are just old cases with one more dose. In 6 that grew an oxide or a nitride, it grew no metal, but nothing else either. For 7 precursors, its temperatures of decomposition were a mean 219 K from the published ones (42% of the absolute temperature; +162 K with its sign), or 120 K (23%; +40 K) if their carbon can become graphite, against 85 K for guessing their median. Many of the published ones are only upper bounds, and one is disputed. On the old cases, which are no test of the changes, it grew the metal in 19 of the 24 that did (RPBE in 4, and rev-vdW-DF2 in 2 if every adsorbate crowds every other), and wrongly in 3 of the 11 that didn't. It was off by 78 K (16%; +58 K) in 18 lowest reported temperatures of growth, against 47 K for guessing, and by 267 K (50%; +255 K) in 8 of decomposition, or 126 K (24%; +37 K) with graphite, against 86 K. Temperatures outside 50 to 650 °C count as those ends, and without graphite 9 of the 15 precursors didn't decompose below 650 °C. Most of the processes that grew the metal burn the ligands of Ru, Rh or Ir, and none confirms the model's growth from a chloride, or of a silicide or an aluminide.", "The model also missed our pass mark on published processes for Co, Cu, Ni, Pt, W and four nitrides, with no silicide or aluminide among them. They were listed beforehand, but the model was then changed after runs on closely related cycles, and a few weren't calculated. In rev-vdW-DF2 it grew the metal in 13 of 15 that did (7 if every adsorbate crowds every other, and 4 in RPBE), though two of those were only a Cu precursor's own decomposition. The count stayed at 13 until more of nitrogen's steps were added, which made it 14, but that came after these results had been seen, so the gain is no test. It grew the metal in just 2 of 12 more that had been set aside as poorer tests. It grew a conducting nitride in 2 of 10 that did, and only from 450 °C. Of 28 that gave an oxide, another nitride or nothing, it wrongly grew the conductor in 11 (4 with that crowding), and nothing in 14. With O₂ or O₃ as the only co-reactant, all 12 processes of Co, Cu, Ni and W really gave oxides, but it gave the metal in 7. It was off by a mean 122 K (23% of the absolute temperature; +89 K with its sign) in 11 lowest reported temperatures of growth, most of all on the nitrides, against 79 K for guessing their median. In 11 temperatures of decomposition, many only bounds and none on Cu or Ni, it was off by 264 K (51%; +264 K), or 135 K (26%; +84 K) with graphite, against 66 K. Those figures count as 650 °C the 2 that didn't grow below that, and the 7 that didn't decompose (1 with graphite).", "Against the tabulated enthalpies of 26 whole reactions of 12 precursors (halides, carbonyls and RuO₄), for each molecule of precursor, the mean absolute error was 1.57 eV (47% of the mean size) in rev-vdW-DF2, 1.59 (47%) in r²SCAN+rVV10, 1.94 (57%) in optB88-vdW and 1.76 (52%) in RPBE. Every one was too far uphill in every method, so the methods' spread doesn't show this error. VASP repeated three of them in all but RPBE, and was a further 0.05 to 0.36 eV uphill (2% to 13% of the error). In rev-vdW-DF2, 93 differences between them of over 0.3 eV (5.1 on average) were 15% off, and 95% had the right sign. So rev-vdW-DF2 missed our pass mark (0.5 eV and 15%). For 3 that burn two precursors' ligands, the mean absolute error was 5.53 eV (8.9% of the mean size) in rev-vdW-DF2, 4.46 (7.1%) in r²SCAN+rVV10, 5.67 (9.1%) in optB88-vdW and 4.88 (7.8%) in RPBE. So rev-vdW-DF2 missed our pass mark (the same).", "Against 15 barriers of small molecules on Ru, Rh, Ir and NiAl, derived from measurements (three are those of functionals that match molecular beams, one of them RPBE), the mean absolute error was 0.41 eV (46% of the mean size) in rev-vdW-DF2, 0.50 (55%) in r²SCAN+rVV10, 0.35 (39%) in optB88-vdW and 0.16 (18%) in RPBE. On average rev-vdW-DF2 put the 7 from the gas 0.56 eV (77%) too low, the 5 splittings on the surface 0.29 eV (31%) too low and the 3 recombinations 0.28 eV (22%) too high. In rev-vdW-DF2, 29 differences between them of over 0.2 eV (0.87 on average) were 58% off, and 86% had the right sign. So rev-vdW-DF2 missed our pass mark (0.2 eV and 25%, with differences under 50% off and 85% right in sign). RPBE met it. Trends between faces are barely tested. No measured case had a halogen, a precursor or a large ligand, or was on Mo or a silicide.", "Against 9 binding energies of H, O and small molecules on Ru, Rh and Ir, derived from measurements, the mean absolute error was 0.33 eV (29% of the mean size) in rev-vdW-DF2, 0.49 (43%) in r²SCAN+rVV10, 0.33 (29%) in optB88-vdW and 0.29 (25%) in RPBE. In rev-vdW-DF2, all of them were too strong. RPBE's error is mostly that of NH₃ and two alkanes, which it binds too weakly or not at all. In rev-vdW-DF2, 7 differences between them of over 0.2 eV (0.61 on average) were 25% off, and 100% had the right sign. So rev-vdW-DF2 missed our pass mark (0.2 eV and 25%, with differences under 50% off and 85% right in sign). Trends between faces are barely tested. No measured case had a halogen, a precursor or a large ligand, or was on Mo or a compound."], "this_network": {"fragments": 89, "steps": {"with a saddle": 112, "with no saddle on their lowest proposed path": 1, "with an estimated top": 3}, "layers": 13}, "how_steps_are_given": "All are for the bare face, and count from reactants that lie apart, so crowding changes them. A rate is the constant times each reactant's coverage, and a landing's is for one site at its dose's pressure. The bonds and the prefactor are rev-vdW-DF2's, and the prefactor goes with the electronic barrier at 300 °C. The lists of fastest steps rank only scissions, chosen transfers and desorption, and not additions or most other reverse steps, which may be faster.", "cycle": {"simulation": "rev-vdW-DF2's at 400 °C", "outcome": "self-limited growth, with solid C favoured", "its last cycle's balance for each Ru atom, to two figures, without traces but with side reactions, which an endless supply of gas can make huge": "Ru(PhEt)(chd)(g) + 450 NH3(g) → Ru(s) + 0.56 cyclo[C(CHCH2)CHCHCHCHCH](g) + C6H6(g) + 3.5 HCN(g) + 680 H2(g) + 220 N2(g)", "doubt": "On a real face they may stay, or react in another way.", "route": "One closed route along that cycle's net flows, for one unit of Ru. Others run beside it, so its net reaction needn't be the balance. On balance this route takes up no NH3.", "net": {"reaction": "Ru(PhEt)(chd)(g) → Ru(s) + cyclo[C(CHCH2)CHCHCHCHCH](g) + C6H6(g) + 2 H2(g)", "electronic energy, and free energy at 200, 300 and 400 °C with each gas at 1 bar, in eV": {"rev-vdW-DF2": [-2.13, -2.57, -3.0], "r²SCAN+rVV10": [0.73, -1.82, -2.26, -2.69], "optB88-vdW": [0.26, -2.29, -2.73, -3.16], "RPBE": [-0.06, -2.6, -3.04, -3.48]}, "by_other_methods": {"about": "Enthalpy at 298 K, partly from measurement. The gases and the solid's free atoms are in each method, in Gaussians, with rev-vdW-DF2's vibrations. The atoms condense by their elements' measured enthalpies of sublimation (CRC Handbook, 2000), and a compound forms from its elements in rev-vdW-DF2. It has no spin–orbit coupling, whose lowering of a heavy atom would put deposition further downhill. No rate or simulation uses it. Against the tabulated enthalpies of 12 reductions of gaseous halides and oxides by H₂, the mean absolute error was 0.46 eV (20% of the mean size) in ωB97M-V, 0.55 (23%) in ωB97M(2) and 0.35 (15%) in CCSD(T). So ωB97M-V missed our pass mark (0.5 eV and 15%). On the 26 reactions by which the slabs' methods were checked, the mean absolute error was 0.72 eV (21% of the mean size) in ωB97M-V, 0.85 (25%) in ωB97M(2) and 0.32 (9.4%) in CCSD(T). On the 3 that burn ligands, the mean absolute error was 1.68 eV (2.7% of the mean size) in ωB97M-V, 1.68 (2.7%) in ωB97M(2) and 0.32 (2.1%) in CCSD(T) (on the 1 that gave a value). No scored case had Rh or Ir.", "enthalpy_at_25_°C_eV": {"CCSD(T)": 0.52, "ωB97M-V": -0.03, "ωB97M(2)": 0.93}}}, "doses": [{"dose": "Ru(PhEt)(chd)", "sum": "Ru(PhEt)(chd)(g) → Ru(s) + cyclo[C(CHCH2)CHCHCHCHCH](g) + C6H6(g) + 2 H2(g)", "steps": [{"step": "Ru(PhEt)(chd)(g) → Ru(PhEt)(chd)*", "rev-vdW-DF2": [-2.16, 0.0, 3.7, 3.6, 3.6], "r²SCAN+rVV10": [-2.58, 0.0, 3.7, 3.6, 3.6], "optB88-vdW": [-2.11, 0.0, 3.7, 3.6, 3.6], "RPBE": [-0.05, 0.0, -1.2, -1.2, -1.2]}, {"step": "Ru(PhEt)(chd)* → Ru(cyclo[CH2CHCHCHCHCH])(PhEt)* + H*", "note": "Its top is the highest of several saddles.", "rev-vdW-DF2": [-3.46, 0.0, 13.0, 13.1, 13.1], "r²SCAN+rVV10": [-3.8, 0.0, 13.0, 13.1, 13.1], "optB88-vdW": [-3.26, 0.0, 13.0, 13.1, 13.1], "RPBE": [-2.16, 10.9, 11.3, 11.5], "bonds_at_the_saddle": "C–H 1.53 Å", "log10_prefactor": 13.1}, {"step": "Ru(cyclo[CH2CHCHCHCHCH])(PhEt)* → Ru(PhEt)* + cyclo[CH2CHCHCHCHCH]*", "rev-vdW-DF2": [-0.15, 0.26, 10.6, 11.0, 11.3], "r²SCAN+rVV10": [-0.13, 0.25, 10.6, 11.0, 11.3], "optB88-vdW": [-0.28, 0.29, 10.2, 10.7, 11.1], "RPBE": [-0.69, 0.37, 9.4, 10.0, 10.5], "bonds_at_the_saddle": "Ru–C 2.39 Å", "log10_prefactor": 13.3}, {"step": "Ru(PhEt)* → Ru(cyclo[C(CHCH3)CHCHCHCHCH])* + H*", "rev-vdW-DF2": [-0.84, 0.55, 8.3, 9.1, 9.7], "r²SCAN+rVV10": [-1.0, 0.56, 8.3, 9.0, 9.6], "optB88-vdW": [-0.62, 0.64, 7.4, 8.3, 9.0], "RPBE": [-0.03, 0.82, 5.5, 6.8, 7.7], "bonds_at_the_saddle": "C–H 1.55 Å", "log10_prefactor": 13.9}, {"step": "Ru(cyclo[C(CHCH3)CHCHCHCHCH])* → Ru* + cyclo[C(CHCH3)CHCHCHCHCH]*", "rev-vdW-DF2": [-0.2, 0.9, 2.9, 4.3], "r²SCAN+rVV10": [-0.17, 1.2, -0.1, 2.1, 3.7], "optB88-vdW": [-0.23, 1.08, 1.1, 3.1, 4.5], "RPBE": [-0.14, 1.24, -0.6, 1.7, 3.3], "bonds_at_the_saddle": "Ru–C 3.32 Å", "log10_prefactor": 12.6}, {"step": "cyclo[C(CHCH3)CHCHCHCHCH]* → cyclo[C(CHCH2)CHCHCHCHCH]* + H*", "rev-vdW-DF2": [-0.55, 0.36, 10.5, 10.9, 11.2], "r²SCAN+rVV10": [-0.67, 0.34, 10.7, 11.0, 11.3], "optB88-vdW": [0.51, 8.9, 9.6, 10.1], "RPBE": [-0.34, 0.54, 8.6, 9.4, 9.9], "bonds_at_the_saddle": "C–H 1.44 Å", "log10_prefactor": 14.1}, {"step": "cyclo[C(CHCH2)CHCHCHCHCH]* → cyclo[C(CHCH2)CHCHCHCHCH](g)", "rev-vdW-DF2": [4.04, 4.04, -23.5, -16.0, -10.7], "r²SCAN+rVV10": [4.58, 4.58, -29.2, -20.6, -14.7], "optB88-vdW": [3.76, 3.76, -20.5, -13.4, -8.5], "RPBE": [1.72, 1.72, 1.2, 4.5, 6.7], "log10_prefactor": 19.6}, {"step": "cyclo[CH2CHCHCHCHCH]* → C6H6* + H*", "rev-vdW-DF2": [-0.8, 0.26, 10.2, 10.6, 10.9], "r²SCAN+rVV10": [-0.92, 0.22, 10.6, 10.9, 11.1], "optB88-vdW": [-0.66, 0.37, 9.1, 9.7, 10.1], "RPBE": [-0.6, 8.5, 9.2, 9.6], "bonds_at_the_saddle": "C–H 1.16 Å", "log10_prefactor": 12.9}, {"step": "C6H6* → C6H6(g)", "rev-vdW-DF2": [2.67, 2.67, -11.5, -6.5, -3.0], "r²SCAN+rVV10": [3.08, 3.08, -15.8, -10.0, -6.0], "optB88-vdW": [2.39, 2.39, -8.5, -4.0, -0.9], "RPBE": [0.83, 0.83, 8.2, 9.7, 10.8], "log10_prefactor": 17.0}, {"step": "2 H* → H2*, with no saddle by assumption", "times": "2", "note": "Many starts of H2* fell apart as they relaxed on the learned potential PET-MAD, so the simulation lets it split and rejoin with no saddle, beside any path that has one. DFT didn't test that.", "reaction_energy_eV": {"rev-vdW-DF2": 0.81, "r²SCAN+rVV10": 0.92, "optB88-vdW": 0.74, "RPBE": 0.74}}, {"step": "H2* → H2(g)", "times": "2", "rev-vdW-DF2": [0.53, 0.53, 9.0, 9.9, 10.5], "r²SCAN+rVV10": [0.68, 0.68, 7.4, 8.6, 9.4], "optB88-vdW": [0.47, 0.47, 9.6, 10.4, 10.9], "RPBE": [0.32, 0.32, 11.3, 11.8, 12.1], "log10_prefactor": 14.6}, {"step": "Ru* → Ru(s)", "reaction_energy_eV": {"rev-vdW-DF2": -0.82, "r²SCAN+rVV10": -0.86, "optB88-vdW": -0.75, "RPBE": -0.7}}]}]}, "competing_reactions": {"fastest_steps_of_each_reactant_and_ligand": {"Ru(PhEt)(chd)*": [{"step": "Ru(PhEt)(chd)* → Ru(cyclo[CH2CHCHCHCHCH])(PhEt)* + H*", "values": "as above"}, {"step": "Ru(PhEt)(chd)* → Ru(cyclo[C(CHCH3)CHCHCHCHCH])(chd)* + H*", "rev-vdW-DF2": [-3.48, 0.44, 10.0, 10.6, 11.0], "r²SCAN+rVV10": [-3.83, 0.34, 11.1, 11.5, 11.7], "optB88-vdW": [-3.29, 0.6, 8.4, 9.2, 9.8], "RPBE": [-2.03, 0.86, 5.6, 6.9, 7.9], "bonds_at_the_saddle": "C–H 1.45 Å", "log10_prefactor": 14.5}, {"step": "Ru(PhEt)(chd)* → Ru(chd)* + PhEt*", "note": "Its top isn't a converged saddle, but is held where a learned potential's was.", "rev-vdW-DF2": [-3.18, 0.84, 5.0, 6.4, 7.4], "r²SCAN+rVV10": [-3.48, 0.85, 4.9, 6.3, 7.3], "optB88-vdW": [-3.05, 0.8, 5.4, 6.8, 7.7], "RPBE": [-2.04, 1.13, 1.9, 3.8, 5.2], "log10_prefactor": 13.8}, {"step": "Ru(PhEt)(chd)* → Ru(PhEt)(chd)(g)", "rev-vdW-DF2": [2.16, 2.16, -4.6, -0.6, 2.1], "r²SCAN+rVV10": [2.58, 2.58, -9.0, -4.3, -1.0], "optB88-vdW": [2.11, 2.11, -4.0, -0.2, 2.5], "RPBE": [0.05, 0.05, 13.0, 13.1, 13.1], "log10_prefactor": 18.4}], "NH3*": [{"step": "NH3* → NH2* + H*", "rev-vdW-DF2": [-0.46, 0.87, 4.3, 5.6, 6.5], "r²SCAN+rVV10": [-0.56, 0.86, 4.4, 5.7, 6.6], "optB88-vdW": [-0.41, 0.93, 3.6, 5.0, 6.1], "RPBE": [-0.27, 1.05, 2.3, 4.0, 5.2], "bonds_at_the_saddle": "N–H 1.40 Å", "log10_prefactor": 13.3}, {"step": "NH3* → NH3(g)", "rev-vdW-DF2": [1.22, 1.22, 3.1, 5.1, 6.5], "r²SCAN+rVV10": [1.32, 1.32, 2.0, 4.2, 5.7], "optB88-vdW": [1.22, 1.22, 3.1, 5.1, 6.5], "RPBE": [0.73, 0.73, 8.3, 9.4, 10.2], "log10_prefactor": 15.8}, {"step": "NH3* + N* → NH2* + NH*", "rev-vdW-DF2": [-0.43, 1.14, 1.4, 3.2, 4.5], "r²SCAN+rVV10": [-0.47, 1.2, 0.7, 2.6, 4.0], "optB88-vdW": [-0.44, 1.14, 1.3, 3.1, 4.4], "RPBE": [-0.26, 1.24, 0.3, 2.3, 3.7], "bonds_at_the_saddle": "N–H 1.24 Å, N–H 1.47 Å", "log10_prefactor": 13.2}], "PhEt*": [{"step": "PhEt* → cyclo[C(CHCH3)CHCHCHCHCH]* + H*", "rev-vdW-DF2": [-0.63, 0.11, 12.7, 12.8, 12.8], "r²SCAN+rVV10": [-0.69, 0.09, 12.9, 13.0, 13.0], "optB88-vdW": [-0.63, 0.17, 12.0, 12.2, 12.4], "RPBE": [-0.51, 0.22, 11.6, 11.8, 12.0], "bonds_at_the_saddle": "C–H 1.44 Å", "log10_prefactor": 13.7}, {"step": "PhEt* → PhEt(g)", "rev-vdW-DF2": [2.81, 2.81, -11.5, -6.2, -2.5], "r²SCAN+rVV10": [3.26, 3.26, -16.3, -10.2, -5.9], "optB88-vdW": [2.56, 2.56, -8.8, -4.0, -0.6], "RPBE": [0.59, 0.59, 12.1, 13.1, 13.1], "log10_prefactor": 18.5}], "chd*": [{"step": "chd* → cyclo[CH2CHCHCHCHCH]* + H*", "rev-vdW-DF2": [-0.67, 0.0, 13.0, 13.1, 13.1], "r²SCAN+rVV10": [-0.71, 0.03, 13.0, 13.1, 13.1], "optB88-vdW": [-0.68, 0.0, 13.0, 13.1, 13.1], "RPBE": [-0.65, 0.0, 13.0, 13.1, 13.1], "bonds_at_the_saddle": "C–H 1.39 Å", "log10_prefactor": 13.1}, {"step": "chd* → chd(g)", "rev-vdW-DF2": [2.73, 2.73, -10.9, -5.7, -2.2], "r²SCAN+rVV10": [3.18, 3.18, -15.7, -9.7, -5.5], "optB88-vdW": [2.5, 2.5, -8.4, -3.7, -0.4], "RPBE": [0.89, 0.89, 8.7, 10.4, 11.6], "log10_prefactor": 18.3}]}, "the_precursor_alone": {"gases_given_off_less_taken_up_per_nm2": {"H2(g)": 9.4, "Ru(PhEt)(chd)(g)": -1.8, "C6H6(g)": 0.75, "cyclo[C(CHCH2)CHCHCHCHCH](g)": 0.19}, "left_on_each_nm2": {"CCHC(C)CHC*": 0.6}, "one_of_its_routes": "Ru(PhEt)(chd)(g) → Ru(s) + C6H6(g) + CCHC(C)CHCCHC* + 9/2 H2(g)", "steps": [{"step": "Ru(PhEt)(chd)(g) → Ru(PhEt)(chd)*", "values": "as above"}, {"step": "Ru(PhEt)(chd)* → Ru(cyclo[CH2CHCHCHCHCH])(PhEt)* + H*", "values": "as above"}, {"step": "Ru(cyclo[CH2CHCHCHCHCH])(PhEt)* → Ru(PhEt)* + cyclo[CH2CHCHCHCHCH]*", "values": "as above"}, {"step": "Ru(PhEt)* → Ru(cyclo[C(CHCH3)CHCHCHCHCH])* + H*", "values": "as above"}, {"step": "Ru(cyclo[C(CHCH3)CHCHCHCHCH])* → Ru* + cyclo[C(CHCH3)CHCHCHCHCH]*", "values": "as above"}, {"step": "cyclo[C(CHCH3)CHCHCHCHCH]* → cyclo[C(CHCH2)CHCHCHCHCH]* + H*", "values": "as above"}, {"step": "cyclo[C(CHCH2)CHCHCHCHCH]* → cyclo[C(CHCH)CHCHCHCHCH]* + H*", "rev-vdW-DF2": [-0.22, 9.8, 10.4, 10.8], "r²SCAN+rVV10": [0.43, 9.7, 10.3, 10.7], "optB88-vdW": [-0.16, 0.46, 9.3, 10.0, 10.5], "RPBE": [-0.16, 0.47, 9.3, 10.0, 10.4], "bonds_at_the_saddle": "C–H 1.63 Å", "log10_prefactor": 14.1}, {"step": "cyclo[C(CHCH)CHCHCHCHCH]* → cyclo[C(CHC)CHCHCHCHCH]* + H*", "rev-vdW-DF2": [-0.43, 0.38, 10.2, 10.7, 11.1], "r²SCAN+rVV10": [-0.52, 0.37, 10.3, 10.8, 11.2], "optB88-vdW": [0.48, 9.1, 9.8, 10.3], "RPBE": [-0.34, 0.47, 9.2, 9.9, 10.4], "bonds_at_the_saddle": "C–H 1.57 Å", "log10_prefactor": 14.0}, {"step": "cyclo[C(CHC)CHCHCHCHCH]* → cyclo[C(CHC)CHCCHCHCH]* + H*", "rev-vdW-DF2": [0.23, 0.83, 6.1, 7.4, 8.2], "r²SCAN+rVV10": [0.18, 0.85, 5.9, 7.2, 8.1], "optB88-vdW": [0.96, 4.8, 6.3, 7.3], "RPBE": [0.39, 1.01, 4.3, 5.8, 6.9], "bonds_at_the_saddle": "C–H 1.64 Å", "log10_prefactor": 14.7}, {"step": "cyclo[C(CHC)CHCCHCHCH]* → cyclo[C(CHC)CCCHCHCH]* + H*", "rev-vdW-DF2": [-0.19, 0.62, 7.6, 8.6, 9.3], "r²SCAN+rVV10": [-0.26, 0.63, 7.5, 8.5, 9.3], "optB88-vdW": [-0.15, 0.65, 7.3, 8.4, 9.1], "RPBE": [-0.17, 0.65, 7.3, 8.4, 9.1], "bonds_at_the_saddle": "C–H 1.53 Å", "log10_prefactor": 14.1}, {"step": "cyclo[C(CHC)CCCHCHCH]* → CCHCHCHC(C)CHC*", "rev-vdW-DF2": [-0.38, 1.23, 0.9, 3.1, 4.7], "r²SCAN+rVV10": [-0.47, 1.34, -0.3, 2.2, 3.9], "optB88-vdW": [-0.25, 1.09, 2.3, 4.3, 5.7], "RPBE": [0.73, 6.2, 7.5, 8.5], "bonds_at_the_saddle": "C–C 2.37 Å", "log10_prefactor": 13.9}, {"step": "CCHCHCHC(C)CHC* → CCHC(C)CHCCHC* + H*", "rev-vdW-DF2": [-0.43, 0.83, 5.9, 7.2, 8.1], "r²SCAN+rVV10": [-0.49, 0.88, 5.4, 6.8, 7.8], "optB88-vdW": [-0.35, 0.95, 4.6, 6.1, 7.2], "RPBE": [-0.38, 0.92, 4.9, 6.4, 7.5], "bonds_at_the_saddle": "C–H 1.53 Å", "log10_prefactor": 14.5}, {"step": "cyclo[CH2CHCHCHCHCH]* → C6H6* + H*", "values": "as above"}, {"step": "C6H6* → C6H6(g)", "values": "as above"}, {"step": "2 H* → H2*, with no saddle by assumption", "times": "9/2", "values": "as above"}, {"step": "H2* → H2(g)", "times": "9/2", "values": "as above"}, {"step": "Ru* → Ru(s)", "values": "as above"}]}, "by_thermodynamics": {"about": "Each reactant's most favourable overall reaction by itself or with the film, whatever its rate, among the calculated solids and this network's gases, by rev-vdW-DF2's free energy at 300 °C.", "Ru(PhEt)(chd)": {"reaction": "Ru(PhEt)(chd)(g) → Ru(s) + 19/2 C(s) + 9/2 CH4(g)", "electronic energy, and free energy at 200, 300 and 400 °C with each gas at 1 bar, in eV": {"rev-vdW-DF2": [-5.49, -7.85, -8.28, -8.7], "r²SCAN+rVV10": [-5.65, -8.01, -8.45, -8.86], "optB88-vdW": [-5.65, -8.01, -8.45, -8.86], "RPBE": [-4.7, -7.06, -7.49, -7.91]}, "agreement": "The functionals agree on the sign at 300 °C, where they differ by up to 0.96 eV, or 12% of its mean size."}, "NH3": {"reaction": "NH3(g) → 3/2 H2(g) + 1/2 N2(g)", "electronic energy, and free energy at 200, 300 and 400 °C with each gas at 1 bar, in eV": {"rev-vdW-DF2": [0.84, -0.01, -0.12, -0.24], "r²SCAN+rVV10": [0.99, 0.14, 0.03, -0.09], "optB88-vdW": [0.77, -0.08, -0.19, -0.31], "RPBE": [0.8, -0.05, -0.16, -0.28]}, "agreement": "The functionals disagree on the sign at 300 °C, where they differ by up to 0.22 eV, or 176% of its mean size."}}, "decomposition_in_the_gas": {"method": "Single points in Gaussian bases in our DFT code, on PBE0-D3(BJ) structures, for the single steps that a search with the learned potential OrbMol-v2 found likeliest. Saddles have transition-state theory's rates, and bonds that break without one a ceiling, from rejoining at every collision. The rates are for 10 Pa of the vapour in 100 Pa of N2, and are forward ones alone, so less is lost where the products rejoin. Surfaces, chains and routes of several steps aren't counted, and can be far faster. Against 5 measured rates of silanes' and aluminium alkyls' eliminations at high pressure, the rates were off by a mean factor of 18.1 in ωB97M-V, 19.8 in PBE0-D3(BJ) and 86.0 in r²SCAN-D4. As free-energy barriers, in ωB97M-V, 8 differences between them of over 0.2 eV (0.68 on average) were 29% off, and 100% had the right sign. So ωB97M-V missed our pass mark (tenfold, with differences under 50% off and 85% right in sign). No transition metal's rate was checked, nor the slowing at low pressure. These rates aren't in the simulation.", "Ru(PhEt)(chd)": {"fastest_at_400_°C": "Ru(PhEt)(chd) → Ru(chd) + PhEt", "doubts": ["A cyclic diene can pass its hydrogens to the metal and on to another ligand, or lose them as H2, in several steps, which the total lacks.", "Some of these results are doubtful; see the notes after them."], "log10 of a ceiling on the calculated channels' forward rate per second at 200, 300 and 400 °C": {"ωB97M-V": [-13.6, -7.7, -3.6], "PBE0-D3(BJ)": [-13.3, -7.5, -3.4], "r²SCAN-D4": [-14.1, -8.2, -4.0], "ωB97M(2)": [-19.7, -12.7, -7.9], "CCSD(T)": [-17.2, -10.7, -6.1]}, "notes_on_the_results": {"doubts": ["ωB97M-V's energy of Ru(PhEt)(chd) → Ru(chd) + PhEt is 33 kJ/mol below CCSD(T)'s 346 (both electronic), so the main value is unsure.", "The energy of Ru(PhEt)(chd) → Ru(chd) + PhEt by ωB97M(2) lies 50 kJ/mol outside the other functionals' 311 to 319 (all electronic). Either side may be wrong."]}}, "NH3": {"fastest_at_400_°C": "NH3 → NH2 + H", "log10 of a ceiling on the calculated channels' forward rate per second at 200, 300 and 400 °C": {"ωB97M-V": [-38.2, -29.6, -23.6], "PBE0-D3(BJ)": [-36.8, -28.6, -22.7], "r²SCAN-D4": [-36.3, -28.1, -22.3], "ωB97M(2)": [-38.4, -29.8, -23.8], "CCSD(T)": [-37.9, -29.4, -23.5]}}}}, "simulated_growth": {"about": "Simulated every 25 °C. Growth is the metal's atoms a nm² in the last cycle, and counts from 0.15. It's unlimited, as in chemical vapour deposition, if it's over 30 or if a dose of the precursor by itself still deposits over a quarter as much after 200 to 1,900 s of it, on the shared steps, which lack any traps or routes that this cycle's add. That deposit may then still be changing, by tenfold or more. What one reactant deposits otherwise is named at about that share, and etching is a net loss of the metal. Such rates assume an endless supply of gas. Self-limited growth needn't be saturated, since the cycle may clear the residues that stop a reactant by itself. A window is where growth is self-limited, the metal's share of the deposit is within 9 at.% of the film's, the precursor doesn't go on depositing with its residues, and no foreign solid is named. One is named only if it's favoured at the end of every dose (in unlimited growth, of the precursor's), among the elements and the incomplete set of compounds, nearly all binary, that were calculated. The face also has to hold over one atom a nm² of each of its foreign elements, even if only in whole ligands, so a solid may be favoured within a window too. Of several, the one that gains most for each of its atoms is named, though another may be more stable. Wherever growth passed those tests as self-limited, up to five cycles were also run with the precursor's dose 100 times as long, and likewise with that of any co-reactant with Al or Zn. The precursor's part of a deposit is its metal, and that co-reactant's is all the rest. Unless that part was then under 4.5 atoms a nm², or under 7.5 times the usual growth, whole runs followed with the dose 10 and 100 times as long, and one that swings gives its mean. A rise from one length to the next is steep if each usual dose's length adds over 0.15 atoms a nm², and over a quarter of the usual growth. Growth doesn't count as self-limited where that part passes 45 atoms a nm² (80 for the precursor on a metal, with a co-reactant of Si or B, or with one of Al or Zn where the precursor alone deposits under 0.15) with or after a steep rise, even if it then levels off. Where the hundredfold dose gave under 45, but over 13.5 and over 22.5 times the usual growth, a dose 1,000 times as long was run too, which counts only if its own rise is steep. All those runs start from the clean face, which a longer dose can poison sooner, so a rise can be missed. All four functionals put every checked deposition from a halide, a carbonyl or RuO4 too far uphill, by about half of its enthalpy's mean size, so a lack of growth, or etching, may be false even where they agree.", "doubt": "The precursor's carbon has no sink in the model's main runs, so any that stays shuts the face, and limits the growth by assumption. A lack of deposition by the precursor alone, or a window's upper end, is therefore no sign that it's stable. In the other limit, if its carbon can also become graphite with no barrier, which may be too easy, the precursor alone first goes on depositing at 350 °C in rev-vdW-DF2. Only bare C atoms and chains become graphite, so any other fragments can jam the face, and delay that by over 100 K.", "rev-vdW-DF2": {"°C": [100, 150, 200, 250, 300, 350], "Ru in a cycle": [0, 0, 0, 0, 0], "Ru from the precursor alone, with no sink for its carbon": [0, 0, 0, 0, 0, 0.019], "Ru from the precursor alone, if its residues can form solids, and its carbon graphite, with no barrier": [0, 0, 0.0091], "C left in broken ligands by its first dose": [17], "at_350_°C_where_the_cycles_give_no_growth": {"most_limiting_step": "cyclo[C(CHCH2)CHCHCHCHCH]* → cyclo[C(CHCH2)CHCHCHCHCH](g), in the dose and purge of Ru(PhEt)(chd). Its barrier on the bare face is 4.04 eV. Made ten times faster both ways, it raises the growth a few cycles later from 0.14 to 0.58, the most of 20 tried that pile up no residue. Over the last 20 of 200 more cycles the mean growth is 0.58 with that haste, and 0.14 without."}}, "r²SCAN+rVV10": {"outcomes": {"50 °C": "no growth of Ru", "75 to 400 °C": "no growth of Ru, with solid C favoured", "425 °C": "self-limited growth, with solid C favoured", "450 to 650 °C": "self-limited growth"}, "°C": [100, 150, 200, 250, 300, 350], "Ru in a cycle": [0.0088, 0, 0, 0, 0, 0], "Ru from the precursor alone, with no sink for its carbon": [0.0054, 0, 0, 0, 0, 0, 0], "Ru from the precursor alone, if its residues can form solids, and its carbon graphite, with no barrier": [0.0054, 0, 0, 0, 0.013, 0.024], "earlier_cycles_that_did_grow_where_the_last_doesn't,_if_ten_or_more": {"400 °C": 21}, "at_400_°C_where_the_cycles_give_no_growth": {"most_limiting_step": "cyclo[C(CHCH2)CHCHCHCHCH]* → cyclo[C(CHCH2)CHCHCHCHCH](g), in the dose and purge of Ru(PhEt)(chd). Its barrier on the bare face is 4.58 eV. Made ten times faster both ways, it raises the growth a few cycles later from 0.14 to 0.49, the most of 25 tried that pile up no residue. Over the last 20 of 200 more cycles the mean growth is 0.49 with that haste, and 0.14 without."}}, "optB88-vdW": {"°C": [100, 150, 200, 250, 300, 350], "Ru in a cycle": [0, 0, 0, 0, 0, 0.2], "Ru from the precursor alone, with no sink for its carbon": [0.012, 0, 0, 0, 0, 0, 0.022], "Ru from the precursor alone, if its residues can form solids, and its carbon graphite, with no barrier": [0.012, 0, 0], "still_changing_in_the_last_cycle": "350 °C", "C left in broken ligands by its first dose": [18]}, "RPBE": {"outcomes": {"50 to 650 °C": "no growth of Ru"}, "°C": [100, 150, 200, 250, 300, 350], "Ru in a cycle": [0, 0, 0, 0.0066, 0.0095, 0.014, 0.018], "Ru from the precursor alone, with no sink for its carbon": [0, 0.0083, 0, 0.0066, 0.0095, 0.014, 0.018], "Ru from the precursor alone, if its residues can form solids, and its carbon graphite, with no barrier": [0, 0.0083, 0, 0.0066, 0.0095, 0.014, 0.018], "at_400_°C_where_the_cycles_give_no_growth": {"most_limiting_step": "Ru(PhEt)(chd)* → Ru(cyclo[CH2CHCHCHCHCH])(PhEt)* + H*, in the dose and purge of Ru(PhEt)(chd). Its barrier on the bare face is 0.42 eV. Made ten times faster both ways, it raises the growth a few cycles later from 0.018 to 0.15, the most of 26 tried that pile up no residue. Over the last 20 of 200 more cycles the mean growth is 0.15 with that haste, and 0.018 without."}}}, "one_simulated_cycle": {"about": "Only the largest amounts are given.", "doses": [{"dose": "Ru(PhEt)(chd)", "gases_given_off_less_taken_up": {"H2(g)": 2.5, "cyclo[C(CHCH2)CHCHCHCHCH](g)": 0.48, "N2(g)": 0.11, "HCN(g)": 0.0057}, "left_after_its_purge": {"N*": 4.3, "CCHC(C)CHC*": 0.92, "CCHCHC*": 0.6}}, {"dose": "NH3", "gases_given_off_less_taken_up": {"H2(g)": 580, "NH3(g)": -390, "N2(g)": 190, "HCN(g)": 3.0}, "left_after_its_purge": {"N*": 4.5, "CCHC(C)CHC*": 1.2, "CCHC(C)CHCCHC*": 0.82, "CCHCHC*": 0.68, "C*": 0.3, "C2*": 0.069}}]}, "simulated_window_up_to_400_°C": {"rev-vdW-DF2": "none", "r²SCAN+rVV10": "none", "optB88-vdW": "none", "RPBE": "none", "agreement": "No functional has one.", "rev-vdW-DF2, if every adsorbate crowds every other": "none", "self-limited growth, without the window's other conditions": {"rev-vdW-DF2": "375 to 400 °C", "r²SCAN+rVV10": "none", "optB88-vdW": "350 to 400 °C", "RPBE": "none"}}}